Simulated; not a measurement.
{"formula": "RbAuH4", "space_group": "C2/c", "property": "lattice thermal conductivity", "of": {"temperature_K": 600}, "method": {"name": "the phonons' Boltzmann equation with three-phonon, four-phonon and isotope scattering, and wave-like tunnelling between branches, on forces from r²SCAN", "program": "The DFT code, phono3py 4.13 and FourPhonon 1.3, with our own scripts for the force constants", "known_error": "In our tests near 300 K, some in PBEsol, crystals that were too anharmonic for this method or had imaginary modes came out at 0.3 to 4 times the measured value."}, "notes": ["The crystal is taken as perfectly ordered, and any mixing of its elements on one kind of site, as in a solid solution, would usually lower the conductivity, and greatly if their masses differ widely.", "Wavevectors q are in the reciprocal axes of the conventional cell.", "The values leave out spin–orbit coupling.", "The remaining notes are on the crystal's structure and ground state.", "The gap in r²SCAN is typically 20 to 30% too narrow, by our tests."], "caution": "Some of these results are doubtful; see the notes after them.", "values": {"conductivity_W_per_m_K": null}, "structure": {"cell": {"a": 10.092, "b": 5.33, "c": 8.109, "beta": 108.58}, "sites": [["Rb", "4e", 0, 0.2167, 0.25], ["Au", "4c", 0.25, 0.25, 0], ["H", "8f", 0.0819, 0.2962, 0.929], ["H", "8f", 0.2247, -0.0006, 0.1016]], "relaxed_in": "r²SCAN", "starting_structure": "a calculated one, made by putting other elements into a structure from the Materials Project or the Crystallography Open Database and relaxing it with the learned potential PET-OMat"}, "ground_state": {"method": "r²SCAN", "program": "dft", "energy_above_hull_meV_per_atom": 35, "magnetic_order": "none"}, "notes_on_the_results": {"notes": ["The conductivity isn't settled, since the calculation gives its phonons a mean width of 49.6% of their frequencies, counting none as over 100%, which is too wide for the method, whose limit is 8%. That width may be the method's error, since the crystal has stiff bonds, with phonons up to 2157 cm⁻¹, and where such bonds swing, as in a molecular ion, this method can overstate four-phonon scattering. Without four-phonon scattering, whose calculated rates are unsure once they are so high, the mean width would be 6.5%. The fitted force constants give no imaginary phonon.", "The solution itself came to 2.51 W/(m K), as a mean over directions. That and the figures below may be far off, and count as no values. In our tests, crystals that were too anharmonic mostly came out at 0.4 to 0.9 times their measured conductivities, but CuI at 4 times. The force constants were fitted to the forces in 118 randomly displaced supercells, with Born charges found by perturbation theory with r²SCAN.", "By direction, the solution came to 3.63 W/(m K) along a, 2.53 along b and 1.24 along c, and its principal values are 1.22, 2.53 and 3.77. The lowest lies 5° from c.", "The heat capacity is 1.77 MJ/(m³ K). In displacements as large as classical thermal motion's, the cubic forces are 28% of the harmonic ones. The strongest bonds set that figure, which says little of a loosely held atom. Over all the modes, most of which carry little heat, the phonons' widths are on average 49.6% of their frequencies, and would be 6.5% without four-phonon scattering. Four-phonon collisions make 58% of the scattering of those that carry the heat.", "Half of the heat is carried by phonons below 25 cm⁻¹, and nine tenths below 46, in a spectrum that reaches 2157 and whose widest gap runs from 880 to 1785. Half is carried by free paths of over 2.2 nm, in modes that hold 2.1% of the heat capacity. Half is carried by phonons that are faster than 1.2 km/s, and half by those that live longer than 1.8 ps. These medians follow whichever modes still carry the heat, so more scattering can raise them. Those figures are of the mean over directions. In the worst one, half of the heat is carried by modes that hold 1.3% of the heat capacity, and the carriers' velocities have a median component that way of 0.82 km/s, and their lifetimes a median of 1.8 ps. In the best, those are 1.3%, 0.94 km/s and 1.8 ps.", "By frequency, in steps of 10 cm⁻¹ from zero, the shares of the heat are 11, 27, 26, 18, 10, 1, 2 and 2%, with 3% above 80. By branch, counted from the lowest at each wavevector, the first 6 carry 24, 17, 31, 8, 6 and 5%, and the other 30 together 8%.", "These are the 8 modes with the largest shares of the heat on this mesh of 770 wavevectors, each with its number of equivalent wavevectors, its frequency, speed and lifetime, and their joint share: branch 3 at q = (1/5, 0, 0), ×2, 14 cm⁻¹, 2.0 km/s, 14 ps, 3.3%; branch 3 at q = (0, 1/11, 0), ×2, 12 cm⁻¹, 2.0 km/s, 15 ps, 2.9%; branch 3 at q = (0, 0, 1/7), ×2, 10 cm⁻¹, 1.6 km/s, 18 ps, 2.4%; branch 3 at q = (1/5, 1/11, 0), ×4, 20 cm⁻¹, 2.2 km/s, 3.6 ps, 1.6%; branch 3 at q = (0, 1/11, 1/7), ×4, 17 cm⁻¹, 2.2 km/s, 3.8 ps, 1.6%; branch 3 at q = (1/5, 1/11, −1/7), ×4, 20 cm⁻¹, 2.1 km/s, 3.7 ps, 1.5%; branch 2 at q = (0, 1/11, 1/7), ×4, 9 cm⁻¹, 1.6 km/s, 5.2 ps, 1.2%; branch 3 at q = (1/5, 0, −1/7), ×2, 18 cm⁻¹, 2.3 km/s, 3.5 ps, 1.0%. The modes nearest Γ also stand for the longer waves that the mesh misses, so their shares, and those of the lowest frequencies, depend on the mesh. The four-phonon rates are sampled at random, so the lifetime and share of a mode that is scattered mostly that way can be far off.", "It would be 17% higher without four-phonon scattering, the same with one isotope of each element, and the same by relaxation times, which treat every collision as resisting the flow. Tunnelling between modes gives 93% of it, or 2.3 W/(m K), which is left out of the shares of the heat above. In grains of 100 nm, whose walls scatter every phonon, it is 2.50 W/(m K), or 100% as much. That includes 2.3 W/(m K) of tunnelling, which was calculated again with the walls' scattering added to the modes' widths. Of the heat in those grains, tunnelling aside, half is carried below 25 cm⁻¹ and nine tenths below 47, and the lowest three branches carry 71%. With tunnelling, the conductivity within such a grain is 3.62 W/(m K) along a, 2.52 along b and 1.23 along c. Tunnelling isn't calculated again for the mean values without four-phonon scattering and with one isotope of each element, but is held at 2.3 W/(m K).", "By the fitted force constants, the lowest optical mode at Γ is 43 cm⁻¹, moving the atoms mostly along a, with 98% of its kinetic energy on Au; and the lowest mode of the waves that double the cell, at the zone-boundary point q = (1, 0, 0), is 14 cm⁻¹, with 73% of its kinetic energy on Au and 25% on Rb. Under 40 cm⁻¹ the fit can be off by tens of cm⁻¹, and can hide a weak instability. A mode can be low because its atoms are heavy, so these shares needn't show which atom is held most loosely.", "At 600 K its phonons are strongly damped. Heat then also shifts their frequencies, which is left out, and can change the value by a third or more. The widths and the four-phonon share may be too high, and the conductivity too low, since the crystal has stiff bonds, with phonons up to 2157 cm⁻¹, and where such bonds swing, as in a molecular ion, this method can overstate four-phonon scattering. Hydrogen's zero-point motion is large, and its effect on the force constants is left out. In our test, r²SCAN gave LiH 1.5 times its measured conductivity, and NaH 3 times a pressed pellet's.", "A separate calculation of its harmonic spectrum, by frozen waves, found no imaginary mode at its own wavevectors."]}, "run_times": {"this_property": ["Drawing of randomly displaced supercells: 2 s on 4 vCPUs (Intel Xeon).", "r²SCAN single point, 86 runs: from 7 s (48 atoms, 2×2×2 k-mesh) to 28 s (60 atoms, 18 k-points) on 16 vCPUs (Intel Xeon), summing to 17 min.", "r²SCAN single point, 36 runs: from 11 s (36 atoms, 2×2×2 k-mesh) to 30 s (36 atoms, 12 k-points) on 4 vCPUs (Intel Xeon), summing to 12 min.", "r²SCAN DFPT permittivity and Born charges with their ground state (12 atoms, 64 k-points, further k-points of its own for the field's response): 13 s on 16 vCPUs (Intel Xeon).", "phono3py and FourPhonon, phonon Boltzmann transport with three-phonon scattering and randomly sampled four-phonon processes, after a fit of force constants to given forces (12 atoms, 770 three-phonon q-points): 6.4 min on 16 vCPUs (AMD EPYC).", "Together these used 7.2 vCPU-hours."]}}